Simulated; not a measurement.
{"material": "amorphous Al₀.₈Ca₀.₂O₁.₀₂N₀.₂₅ on monolayer MoS₂", "family": "amorphous insulators on monolayer channels", "design": {"channel": "MoS2", "host": "Al", "guest": "Ca", "share": 0.2, "nitrogen": 0.2}, "what": "one cell of amorphous Al₀.₈Ca₀.₂O₁.₀₂N₀.₂₅", "formula": "Al44Ca11N14O56", "method": "Quenched from the melt with the learned potential PET-MAD, which also gave the vibrations, and relaxed with its cell in r²SCAN (our DFT code). The gap with vibrations is from one snapshot, so its difference from the gap at rest is noisy. A gap is at Γ. It passes over one filled level for every 20 anions, and up to as many empty ones that are spread over fewer than ten atoms. Our DFT code is version 0.2.0, and VASP is version 6.6.1, in our patched build r10. PET-MAD gives forces in two ways, as the gradient of its energy and by a quicker direct prediction, which needn't agree with it. This cell was quenched with the gradient, and the glasses in the method's own check against measurements with the direct forces. The optical permittivity is from r²SCAN in VASP.", "check_against_measurements": {"summary": "This method failed its check, against 20 barriers for holes by photoemission on MoS₂ and WS₂ of one or more layers. A change of insulator was 1.31 eV off (root mean square), where 0.5 was allowed and predicting no change gives 1.28. The values were 1.0 eV off, and the worst, one each of TiO₂ and ZnO, 2.5 eV. Three changes of channel on silica were 0.95 eV off, against 0.57. Six conduction edges by internal photoemission were from 0.4 eV too low to 1.4 eV too high. These figures are from before hydrogen was tethered to the anions in the melt. The channel's gap, which the barrier for electrons subtracts, is unchecked, as are the density, the permittivity and the bonds.", "properties": {}}, "caveats": ["By our own rule, a cell is partly crystallised if its cations' strongest Bragg peak is over half a perfect crystal's. Glassy ones have 0.15 to 0.4 of it, and some lie between.", "The hybrid's gaps of these glasses can miss those of real films by about 2 eV either way. Silica's is 9.9 eV against a measured 8.9 (Afanas'ev and Stesmans, 2000)."], "quench_ps": 13.8, "partly_crystallised": false, "density_g_cm3": 2.876, "optical_permittivity_zz": 3.039, "gap_ev": {"r2scan": 3.477, "hse06": 4.347, "dielectric_dependent_pbe0": 5.757, "dielectric_dependent_pbe0_with_vibrations": 5.599}, "cations": {"Al": {"anions_around": 4.136, "median_bond_angstrom": 1.817}, "Ca": {"anions_around": 6.182, "median_bond_angstrom": 2.417}}, "largest_force_left_ev_angstrom": 0.044, "structure_from_learned_potential": {"lattice_angstrom": [[11.644, 0.0, 0.0], [0.0, 11.644, 0.0], [0.0, 0.0, 11.644]], "sites_fractional": [["Ca", 0.9806, 0.7973, 0.0103], ["O", 0.9603, 0.4663, 0.0511], ["N", 0.9017, 0.4359, 0.4465], ["O", 0.4043, 0.0082, 0.1563], ["O", 0.8923, 0.6824, 0.3948], ["O", 0.3164, 0.0222, 0.4291], ["O", 0.964, 0.285, 0.9204], ["Al", 0.5656, 0.6903, 0.768], ["N", 0.5147, 0.6364, 0.9077], ["Ca", 0.4727, 0.3076, 0.2902], ["O", 0.2545, 0.6484, 0.2911], ["N", 0.9127, 0.0613, 0.9744], ["N", 0.9286, 0.857, 0.7794], ["O", 0.0947, 0.9855, 0.1493], ["Al", 0.1353, 0.6037, 0.6329], ["O", 0.8454, 0.4881, 0.8458], ["Al", 0.2216, 0.8451, 0.8139], ["Al", 0.2155, 0.0978, 0.6952], ["Ca", 0.8698, 0.2726, 0.3162], ["Al", 0.5412, 0.5124, 0.0062], ["O", 0.1713, 0.2218, 0.7602], ["Al", 0.8525, 0.9405, 0.3728], ["Al", 0.0412, 0.4712, 0.3818], ["Al", 0.7703, 0.9979, 0.9959], ["Al", 0.7311, 0.3822, 0.8088], ["Ca", 0.7753, 0.5086, 0.0565], ["Al", 0.1463, 0.0124, 0.4246], ["Ca", 0.9538, 0.9827, 0.6085], ["O", 0.5349, 0.0733, 0.779], ["Al", 0.9923, 0.4906, 0.9058], ["Al", 0.7749, 0.8573, 0.7667], ["Al", 0.5469, 0.9808, 0.1086], ["Ca", 0.3058, 0.3608, 0.752], ["O", 0.6798, 0.239, 0.2965], ["Al", 0.569, 0.4749, 0.6003], ["Ca", 0.2599, 0.9974, 0.0201], ["Al", 0.1387, 0.6223, 0.1983], ["O", 0.5001, 0.9001, 0.9837], ["O", 0.5546, 0.8675, 0.5234], ["O", 0.132, 0.4225, 0.8792], ["Al", 0.47, 0.2416, 0.5738], ["O", 0.091, 0.5807, 0.482], ["Al", 0.7467, 0.7106, 0.4355], ["N", 0.6584, 0.0821, 0.068], ["Ca", 0.4261, 0.97, 0.6274], ["O", 0.1574, 0.3881, 0.347], ["Al", 0.9401, 0.3206, 0.073], ["N", 0.6134, 0.4453, 0.443], ["O", 0.5147, 0.0931, 0.3322], ["N", 0.8834, 0.8648, 0.2464], ["Al", 0.3797, 0.317, 0.0625], ["Al", 0.0443, 0.89, 0.2527], ["O", 0.3541, 0.7134, 0.4897], ["Al", 0.7582, 0.4524, 0.5092], ["Al", 0.9923, 0.9826, 0.856], ["O", 0.7734, 0.6118, 0.5461], ["O", 0.4048, 0.4688, 0.0575], ["O", 0.1442, 0.151, 0.9856], ["O", 0.6188, 0.8616, 0.1872], ["Al", 0.5039, 0.7237, 0.5047], ["O", 0.7942, 0.3068, 0.1139], ["O", 0.4265, 0.5054, 0.2926], ["Al", 0.6769, 0.9531, 0.5252], ["Al", 0.4417, 0.7537, 0.9837], ["O", 0.4094, 0.8456, 0.3152], ["O", 0.165, 0.8712, 0.3561], ["O", 0.1143, 0.9101, 0.9071], ["Ca", 0.5544, 0.2223, 0.9141], ["Al", 0.807, 0.579, 0.7114], ["Al", 0.0122, 0.7227, 0.7679], ["Ca", 0.2955, 0.503, 0.45], ["O", 0.7233, 0.7104, 0.7565], ["O", 0.7434, 0.9816, 0.6589], ["O", 0.2427, 0.5019, 0.6433], ["O", 0.3389, 0.1597, 0.6173], ["Al", 0.5779, 0.5334, 0.3109], ["O", 0.6326, 0.4158, 0.9251], ["O", 0.8095, 0.6664, 0.1617], ["Al", 0.4056, 0.9981, 0.3073], ["O", 0.7976, 0.8523, 0.0236], ["Al", 0.5546, 0.9415, 0.8492], ["N", 0.7415, 0.2204, 0.8008], ["O", 0.3665, 0.2751, 0.9213], ["Al", 0.882, 0.1743, 0.8547], ["O", 0.5318, 0.6262, 0.6264], ["O", 0.0183, 0.5546, 0.2572], ["O", 0.1694, 0.1605, 0.3701], ["Al", 0.1612, 0.2673, 0.2537], ["O", 0.024, 0.6425, 0.9024], ["Al", 0.9279, 0.6826, 0.2512], ["O", 0.7036, 0.9492, 0.864], ["N", 0.963, 0.6095, 0.6689], ["Al", 0.033, 0.1065, 0.0811], ["N", 0.712, 0.451, 0.6688], ["O", 0.3814, 0.2835, 0.4523], ["Al", 0.6663, 0.1173, 0.7038], ["O", 0.3037, 0.7875, 0.9308], ["O", 0.4407, 0.7017, 0.1341], ["N", 0.0208, 0.2358, 0.1783], ["O", 0.2783, 0.9769, 0.7615], ["N", 0.1642, 0.7315, 0.7245], ["O", 0.2949, 0.2787, 0.1813], ["O", 0.1411, 0.0459, 0.5733], ["O", 0.9714, 0.0961, 0.7577], ["Al", 0.1195, 0.2674, 0.8919], ["Al", 0.3572, 0.5708, 0.1695], ["O", 0.7846, 0.8509, 0.4806], ["Al", 0.6679, 0.2226, 0.1422], ["Al", 0.287, 0.1687, 0.4681], ["O", 0.0574, 0.7488, 0.1831], ["Al", 0.6338, 0.1428, 0.4028], ["O", 0.2241, 0.578, 0.0896], ["N", 0.5991, 0.6869, 0.3682], ["N", 0.5942, 0.1411, 0.5585], ["Al", 0.5209, 0.7652, 0.2508], ["O", 0.7486, 0.0442, 0.413], ["O", 0.5147, 0.8334, 0.7555], ["Ca", 0.2314, 0.5974, 0.8993], ["Al", 0.9334, 0.5932, 0.515], ["Al", 0.7642, 0.8115, 0.1591], ["O", 0.9913, 0.9927, 0.4036], ["O", 0.61, 0.5229, 0.1556], ["Al", 0.2849, 0.7732, 0.3704], ["O", 0.526, 0.2743, 0.106], ["O", 0.4784, 0.3662, 0.6558]]}, "structure_after_r2scan": {"lattice_angstrom": [[11.613, 0.033, -0.243], [0.033, 11.52, -0.045], [-0.243, -0.045, 11.744]], "sites_fractional": [["Ca", 0.9812, 0.7992, 0.0043], ["O", 0.9617, 0.4694, 0.0522], ["N", 0.9008, 0.4298, 0.4463], ["O", 0.4073, 0.0119, 0.1533], ["O", 0.8912, 0.6805, 0.3983], ["O", 0.3187, 0.0219, 0.4254], ["O", 0.9639, 0.287, 0.9223], ["Al", 0.5656, 0.688, 0.768], ["N", 0.5239, 0.6391, 0.9101], ["Ca", 0.471, 0.3073, 0.2925], ["O", 0.2491, 0.6533, 0.2966], ["N", 0.9133, 0.0593, 0.972], ["N", 0.928, 0.8551, 0.781], ["O", 0.0966, 0.9816, 0.1421], ["Al", 0.135, 0.5991, 0.6358], ["O", 0.8436, 0.4905, 0.8461], ["Al", 0.2239, 0.8433, 0.8147], ["Al", 0.2229, 0.097, 0.6962], ["Ca", 0.8825, 0.2536, 0.3223], ["Al", 0.5413, 0.5114, 0.0057], ["O", 0.173, 0.2204, 0.7592], ["Al", 0.8539, 0.9435, 0.3784], ["Al", 0.0386, 0.4684, 0.3834], ["Al", 0.7703, 0.9977, 0.9942], ["Al", 0.7287, 0.3833, 0.8083], ["Ca", 0.7748, 0.5116, 0.0618], ["Al", 0.1361, 0.0181, 0.4269], ["Ca", 0.9555, 0.984, 0.6124], ["O", 0.5342, 0.074, 0.7739], ["Al", 0.9907, 0.49, 0.908], ["Al", 0.7737, 0.8575, 0.7639], ["Al", 0.5485, 0.9846, 0.107], ["Ca", 0.3097, 0.3574, 0.7507], ["O", 0.6879, 0.2393, 0.2974], ["Al", 0.5702, 0.4712, 0.5974], ["Ca", 0.2673, 0.0022, 0.0109], ["Al", 0.1343, 0.616, 0.2016], ["O", 0.5007, 0.9044, 0.98], ["O", 0.5586, 0.8678, 0.5247], ["O", 0.1297, 0.4219, 0.8786], ["Al", 0.4727, 0.2385, 0.5754], ["O", 0.0886, 0.577, 0.4861], ["Al", 0.747, 0.7112, 0.4365], ["N", 0.6615, 0.084, 0.0681], ["Ca", 0.4127, 0.951, 0.6173], ["O", 0.1583, 0.3907, 0.3456], ["Al", 0.9404, 0.3228, 0.0746], ["N", 0.6083, 0.4415, 0.4412], ["O", 0.5122, 0.1024, 0.3315], ["N", 0.8881, 0.8664, 0.2539], ["Al", 0.3793, 0.3161, 0.0615], ["Al", 0.0463, 0.8863, 0.2408], ["O", 0.3559, 0.7316, 0.4936], ["Al", 0.7567, 0.4466, 0.5067], ["Al", 0.9934, 0.9833, 0.8552], ["O", 0.7732, 0.6077, 0.5434], ["O", 0.4016, 0.471, 0.0478], ["O", 0.1445, 0.1515, 0.9836], ["O", 0.6181, 0.8644, 0.1894], ["Al", 0.5072, 0.724, 0.5045], ["O", 0.7955, 0.3088, 0.1137], ["O", 0.4241, 0.5072, 0.2882], ["Al", 0.6772, 0.958, 0.5251], ["Al", 0.4468, 0.7548, 0.9829], ["O", 0.4047, 0.8487, 0.3086], ["O", 0.1546, 0.877, 0.3572], ["O", 0.1181, 0.9112, 0.9041], ["Ca", 0.5564, 0.2219, 0.9149], ["Al", 0.8079, 0.5768, 0.7084], ["Al", 0.013, 0.7199, 0.7679], ["Ca", 0.2949, 0.506, 0.4503], ["O", 0.7226, 0.7093, 0.7523], ["O", 0.7441, 0.9823, 0.6612], ["O", 0.2466, 0.4994, 0.6418], ["O", 0.3416, 0.1577, 0.6166], ["Al", 0.5767, 0.5323, 0.3093], ["O", 0.632, 0.4152, 0.9242], ["O", 0.8011, 0.6683, 0.1717], ["Al", 0.4052, 0.0032, 0.3035], ["O", 0.799, 0.853, 0.0297], ["Al", 0.551, 0.9415, 0.8448], ["N", 0.7384, 0.2208, 0.8033], ["O", 0.3663, 0.2675, 0.9224], ["Al", 0.8801, 0.1748, 0.8565], ["O", 0.5312, 0.6231, 0.6241], ["O", 0.0138, 0.5547, 0.2618], ["O", 0.167, 0.1636, 0.3716], ["Al", 0.1634, 0.2691, 0.2523], ["O", 0.0261, 0.6423, 0.9027], ["Al", 0.9261, 0.6857, 0.2568], ["O", 0.7015, 0.9446, 0.8631], ["N", 0.9639, 0.6038, 0.6697], ["Al", 0.0367, 0.1064, 0.0766], ["N", 0.7152, 0.4464, 0.6652], ["O", 0.3826, 0.2838, 0.4535], ["Al", 0.6647, 0.117, 0.7043], ["O", 0.3058, 0.784, 0.9323], ["O", 0.4399, 0.7023, 0.1314], ["N", 0.0236, 0.2334, 0.176], ["O", 0.2843, 0.9752, 0.7666], ["N", 0.1636, 0.7286, 0.7263], ["O", 0.2949, 0.282, 0.1797], ["O", 0.147, 0.0385, 0.5761], ["O", 0.9691, 0.0992, 0.76], ["Al", 0.1185, 0.2663, 0.8878], ["Al", 0.3577, 0.5706, 0.1638], ["O", 0.7871, 0.8527, 0.4831], ["Al", 0.6702, 0.2262, 0.1449], ["Al", 0.2898, 0.168, 0.4669], ["O", 0.0522, 0.744, 0.1784], ["Al", 0.6356, 0.1484, 0.403], ["O", 0.2188, 0.5729, 0.0949], ["N", 0.5968, 0.6876, 0.3686], ["N", 0.5996, 0.1426, 0.5565], ["Al", 0.5188, 0.7685, 0.25], ["O", 0.7443, 0.0431, 0.4125], ["O", 0.5088, 0.8302, 0.753], ["Ca", 0.23, 0.595, 0.9061], ["Al", 0.9319, 0.5877, 0.5162], ["Al", 0.764, 0.8158, 0.1626], ["O", 0.9803, 0.0172, 0.4183], ["O", 0.6082, 0.5189, 0.1564], ["Al", 0.2824, 0.7818, 0.3703], ["O", 0.5262, 0.2764, 0.1086], ["O", 0.4826, 0.3642, 0.658]]}, "run_times": ["r²SCAN and HSE06 on the channel in our DFT code, 2 runs (3 to 12 atoms): 8 to 30 s each on 16 vCPUs (AMD EPYC, Intel Xeon).", "melt and quench of the film with PET-MAD, 16 runs (148 atoms): 2,238 to 3,817 s each on 4 vCPUs (AMD EPYC).", "relaxation of the sheet on the film with PET-MAD and D3, 16 runs (184 atoms): 375 to 925 s each on 4 vCPUs (AMD EPYC).", "r²SCAN+rVV10 relaxation of the stack in our DFT code, 16 runs (184 atoms): 57 to 142 s each on 16 vCPUs (AMD EPYC, Intel Xeon).", "melt, quench and vibrations of the glass with PET-MAD, on its energy's gradient, 6 runs (125 atoms): 2,591 to 2,903 s each on 4 vCPUs (Intel Xeon).", "r²SCAN relaxation of the glass in our DFT code, 6 runs (125 atoms): 90 to 636 s each on 16 vCPUs (AMD EPYC, Intel Xeon).", "levels of the glass in our DFT code, once with HSE06 and twice with dielectric-dependent PBE0, 6 runs (125 atoms): 175 to 509 s each on 16 vCPUs (AMD EPYC, Intel Xeon)."]}